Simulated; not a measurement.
{"formula": "B2TeO6", "space_group": "P2_1/c", "property": "relaxed structure and formation energy", "method": {"name": "r²SCAN", "program": "dft", "known_error": "On oxides and halides in our tests, it missed measured formation enthalpies by 0.07 eV per atom and volumes by 1% on average. Its competing phases and elements may have used any of our builds. Put on one zero, their energies agreed within 0.13 meV per atom in nine of ten, but about one magnetic run in fifty ended in another state."}, "notes": ["The values with spin–orbit coupling rest on a further run, with no atom moved. All the others leave it out.", "The hull is built from a list of measured and predicted phases of these elements, in the same method. Most of those were relaxed by a learned potential and then loosely by DFT, which in a few left the potential's cell as it was.", "A label such as B1 counts that element's sites, in the structure's order.", "Our list of phases has no other structure of this formula, so none was compared.", "The relaxed crystal is itself among the listed phases, one from the Materials Project.", "The gap in r²SCAN is typically 20 to 30% too narrow, by our tests."], "structure": {"cell": {"a": 5.195, "b": 8.737, "c": 11.064, "beta": 101.9}, "sites": [["B", "4e", 0.0004, 0.2213, 0.1151], ["B", "4e", 0.4483, 0.6238, 0.1364], ["Te", "4e", 0.4349, 0.7083, 0.8674], ["O", "4e", 0.0789, 0.6314, 0.8612], ["O", "4e", 0.2161, 0.6235, 0.4048], ["O", "4e", 0.2493, 0.1739, 0.1156], ["O", "4e", 0.3557, 0.7441, 0.1944], ["O", "4e", 0.4395, 0.0202, 0.6846], ["O", "4e", 0.4428, 0.1507, 0.4641]], "relaxed_in": "r²SCAN", "before_relaxation": {"source": "a calculated one from the Alexandria database", "space_group": "P2_1/c", "cell": {"a": 5.249, "b": 8.841, "c": 11.302, "beta": 100.27}, "sites": [["B", "4e", 0.0017, 0.2238, 0.1169], ["B", "4e", 0.4502, 0.6263, 0.1357], ["Te", "4e", 0.4351, 0.7059, 0.8663], ["O", "4e", 0.0775, 0.6292, 0.8599], ["O", "4e", 0.2122, 0.6254, 0.4027], ["O", "4e", 0.249, 0.1753, 0.117], ["O", "4e", 0.3691, 0.7489, 0.1947], ["O", "4e", 0.4388, 0.016, 0.6853], ["O", "4e", 0.4488, 0.1501, 0.4671]]}}, "values": {"formation_energy_eV_per_atom": -1.713, "energy_above_hull_meV_per_atom": 114, "cohesive_energy_eV_per_atom": 5.23, "band_gap_eV": 4.01, "gap_is_direct": false, "least_direct_gap_eV": 4.04, "density_g_per_cm3": 3.31, "volume_Å3_per_atom": 13.65, "magnetic_order": "none", "formation_energy_with_spin_orbit_eV_per_atom": -1.705, "band_gap_with_spin_orbit_eV": 4.02, "least_direct_gap_with_spin_orbit_eV": 4.05, "dimensions_of_bonding": 3, "is_polar": false, "nearest_neighbours_Å": {"B–O": 1.36, "Te–O": 1.9}, "neighbours": {"B1 and B2": "3 O at 1.36 to 1.39 Å", "Te": "6 O at 1.90 to 1.96 Å [TeO₆ octahedron, angles 71 to 99°]", "O1, O2, O3, O4, O5 and O6": "1 B at 1.36 to 1.39 Å and 1 Te at 1.90 to 1.96 Å (B–O–Te 89 to 137°)"}, "lowest_mixture_of_other_formulas": [{"formula": "B2O3", "space_group": "P3_121", "share_of_atoms": 0.556, "formation_energy_eV_per_atom": -2.544, "structure_is_from": "the Materials Project"}, {"formula": "TeO3", "space_group": "R-3c", "share_of_atoms": 0.444, "formation_energy_eV_per_atom": -0.932, "structure_is_from": "the Materials Project"}], "energy_above_that_mixture_meV_per_atom": 114}, "notes_on_the_results": {"notes": ["DFT reaches this structure both by itself and after a learned potential has taken the relaxation's first steps. No distortion of lower symmetry was looked for, except any that an order of spins or orbitals brings, so the crystal may be unstable against one.", "Through its 3 O, B1 shares an edge with 1 Te, and a corner with 1 Te. Through its 3 O, B2 shares corners with 3 Te. Through its 6 O, Te shares an edge with 1 B, and corners with 4 B.", "The formation energy is relative to α-rhombohedral B, trigonal Te and O₂ molecules.", "No moments survive from a start with parallel spins.", "The band gap is indirect, from a point near k = (0.11, 0.11, 0.44) to Γ. The least direct gap lies at Γ. Here k is in the reciprocal axes of the conventional cell."]}, "run_times": {"relaxation_and_ground_state": ["The learned potential PET-MAD, first guess at the structure, which DFT may not use (36 atoms): 14 s on 4 vCPUs (Intel Xeon).", "r²SCAN single point, 3 runs (36 atoms): from 10 s (24 k-points, spin-polarised) to 12 s (84 k-points) on 16 vCPUs (AMD EPYC), summing to 32 s.", "r²SCAN single point (36 atoms, 16 k-points): 15 s on 4 vCPUs (AMD EPYC).", "r²SCAN relaxation, 2 runs (36 atoms): 9 s (16 k-points, 6 steps) and 20 s (24 k-points, 10 steps) on 16 vCPUs (AMD EPYC).", "r²SCAN single point with band energies, 2 runs (36 atoms, 24 k-points): 10 s (bands at 20 k-points) and 19 s (bands at 75 k-points) on 16 vCPUs (AMD EPYC).", "r²SCAN+SOC single point with band energies (36 atoms, 16 k-points, bands at 15 k-points): 25 s on 16 vCPUs (AMD EPYC).", "Together these used 33 vCPU-minutes."]}}